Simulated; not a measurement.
{"formula": "W2Ni3Si", "space_group": "P6_3/mmc", "property": "electric field gradients and quadrupole couplings", "method": {"name": "r²SCAN", "program": "our DFT code", "known_error": "In our tests on 74 crystals, none a known magnet or with a U, 83 quadrupole couplings lay typically 10% from the measured ones, but small ones can be far off, and in four salts with nearly degenerate d orbitals Fe's Mössbauer splittings were mostly 1.6 to 3 times too large."}, "notes": ["The gradients are for atoms at rest. Vzz is the tensor's principal value of largest size. A coupling is the size of eQVzz/h, for the isotope's tabulated quadrupole moment Q (Stone, IAEA, INDC(NDS)-0833, 2021).", "Spin–orbit coupling is left out, which can move the gradients at and beside W. In our tests it moved some heavy elements' by next to nothing, and Bi's in Bi₂Se₃ by over half.", "The gradient at Ni is less sure than the known error says. In our repeats of gradients over 0.3 × 10²¹ V/m² that passed our other checks, our DFT code's and VASP's sizes differed by over a quarter at 17 of 48 sites of Ni and 12 of 44 of Ir, against 4% of all others.", "We haven't compared a gradient at W with measurement, so the known error doesn't cover it.", "The gradients are those of the magnetic state, whose order, uneven filling of the orbitals or slight distortion can give a site a gradient or an asymmetry that the structure's symmetry forbids. Where it makes a site's atoms differ, the largest is given. An NQR line leaves out the hyperfine field of that order, which would split it."], "caution": "Some of these results are doubtful; see the notes after them.", "structure": {"cell": {"a": 4.722, "c": 7.471}, "sites": [["W", "4f", "1/3", "2/3", 0.0654], ["Ni", "6h", 0.8304, 0.6608, 0.25], ["Si", "2a", 0, 0, 0]], "relaxed_in": "r²SCAN", "starting_structure": "a calculated one from the Materials Project"}, "values": {"sites": {"W": {"Vzz_1e21_V_per_m2": -17.6, "asymmetry": 0.0}, "Ni": {"Vzz_1e21_V_per_m2": 1.54, "asymmetry": 0.84, "Vzz_axis": "at right angles to c", "isotope": "61Ni", "quadrupole_coupling_size_MHz": 6.02, "highest_NQR_line_MHz": 3.34}, "Si": {"Vzz_1e21_V_per_m2": -1.73, "asymmetry": 0.0}}}, "ground_state": {"method": "r²SCAN", "program": "our DFT code", "energy_above_hull_meV_per_atom": 7, "magnetic_order": "ferromagnetic", "kind_of_order_is_decided_in_this_method": false}, "notes_on_the_results": {"notes": ["By Löwdin's projections, Ni's d orbitals hold 8.76 electrons, and dxy + dx²−y² − (dxz + dyz)/2 − dz² is +0.03, with z along the axis of Vzz. These counts move charge from anions to cations, so they compare only between sites with like neighbours, and to about 0.03 electron. A positive imbalance makes Vzz more positive, but uneven p orbitals, which aren't counted, often outweigh it.", "At W and Si, a coarser mesh of k-points may change the gradient by up to a quarter, or by 0.04 × 10²¹ V/m² where it is small.", "Where the asymmetry is near 1, Vzz's sign and axis say little.", "The remaining notes are on the crystal's structure and ground state.", "The crystal lies 7 meV per atom above another structure of this formula, one from our own calculations in space group R-3m.", "The magnetic order is undecided, since the lowest states are too close to rank with confidence. DFT often gives a metal weak moments that the real one lacks, so this one's may not be real."]}, "run_times": {"this_property": ["Our DFT code, r²SCAN single point with electric field gradients, 2 runs (12 atoms, spin-polarised): 19 s (847 k-points) and 38 s (1,764 k-points) on 16 vCPUs (AMD EPYC).", "Our DFT code, r²SCAN single point (12 atoms, 968 k-points, spin-polarised): 36 s on 16 vCPUs (AMD EPYC).", "Together these used 25 vCPU-minutes."]}}